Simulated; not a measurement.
{"reaction": "[MoO₂F₂(H₂O)₂] + HF ⇌ [MoOF₃(OH)(H₂O)] + H₂O", "what": "Exchange of hydroxide, oxide or water for HF, to give Mo(VI) with 3 × fluoride, at a net charge of 0", "ligand": {"name": "fluoride", "as_a_neutral_molecule": "HF", "SMILES_without_its_movable_protons,_and_with_its_donors_numbered": "[F-:1]"}, "about": "An equilibrium in water at 25 °C and infinite dilution, of the sort that decides what wet etches, cleans and polishes dissolve and keep in solution. A complex here has one central atom, and is given in its lowest form found, with whatever number of bound waters that has. Ions and ligands are crossed to fill series, so many of these species would really precipitate, polymerise or react further, or form too slowly to be seen, and none of that is considered.", "series": ["Exchange of hydroxide, oxide or water for HF, to give M(VI) with 3 × fluoride, at a net charge of 0", "Exchange of hydroxide, oxide or water for L, with a charge of 0, to give Mo(VI) with 3 × L, at a net charge of 0", "Exchange of hydroxide, oxide or water for HF, to give Mo(VI) with n × fluoride, at a net charge of 0", "Exchange of hydroxide, oxide or water for HF, to give Mo(VI) with 3 × fluoride, at a net charge of q"], "method": {"solvent": "There are two models of the water, both inside a continuum. The fuller one gives each solute 12 explicit outer waters, beyond any that are bound to its centre. The other has no outer waters. The continuum has no hydrogen bonds, and hydrates small or highly charged ions too weakly, so without outer waters a reaction that neutralises charge is often too favourable by many powers of ten.", "structures": "The learned potential OrbMol-v2, with a cheap continuum and corrections from DFT, searched the number of bound waters, the donors, the protons' places, the shape and the conformation. The lowest forms were then relaxed in B3LYP-D4 by PySCF, in C-PCM water with SMD's radii, with def2-SVP on H to F, def2-TZVP on heavier atoms (less the main groups' f functions), and diffuse functions on N, chalcogens and halogens. They were ranked by their free energy in ωB97M-V, the main method, less 8 kJ/mol for each bound water, which is our estimate of its gain from outer waters. The lowest was given outer waters, as were any close second and any likely form with one or two more bound waters, which may last only among outer ones. The lowest of those was then taken, by that method and the potential's vibrations, or by DFT's own where those were in doubt. It's used in every method. The model with no outer waters uses the form from which that cluster was begun, which needn't be its own lowest. Except under its clusters, a species is described below as it is with no outer waters.", "outer_waters": "The learned potential searched about 250 arrangements of the outer waters on that form, and B3LYP-D4 relaxed the whole of the likeliest cluster in which the solute keeps its protons and ligands. Its vibrations are from one-sided differences of DFT's forces, less the potential's estimate of their anharmonic error. A solute X has the chemical potential of X(H₂O)₁₂, less that of (H₂O)₁₂ at a twelfth of the liquid's concentration. One minimum so stands for the liquid's many arrangements. Bound waters may come off as it relaxes, which leaves more than 12 outer ones, and those further ones are subtracted at water's own chemical potential. The solute's conformation isn't searched again among the waters, so it may keep an inner hydrogen bond that they would really open. A free ligand, or an ion with only water's ligands, usually has the mean of two or three independent searches. Any CCSD(T) value with outer waters is ωB97M-V's, plus what CCSD(T) changes in the reaction without them, in which each proton is for this counted as H₃O⁺ less H₂O. There is none if a species has another form among the waters.", "free_energies": "All methods share the terms for nuclear motion: a rigid rotor with B3LYP-D4's unscaled harmonic vibrations, from differences of its forces, with Grimme's free-rotor entropy for modes under about 100 cm⁻¹. Small imaginary wavenumbers, which waters' nearly free turns often give, count as real. The terms include the spin's multiplicity and the symmetry number, which for a complex and its clusters is that of its donors on the nearest ideal polyhedron, halved if it's chiral and its ligand isn't. A linear complex has the whole molecule's, if that is larger. Other forms, conformers and orbital degeneracy aren't counted. Solutes are at 1 mol/L, and water is the pure liquid.", "stand_ins": "So it searched again, with a closed-shell element standing in for the centre, for the outer waters of [MoO₂F₂(H₂O)₂], and for the outer waters of [MoOF₃(OH)(H₂O)]. DFT relaxed both results with the real element, and the second was taken if it was clearly lower or a new form.", "energies": "Final energies are single points by PySCF, in the def2-TZVPD basis with density fitting, in SMD's continuum of water at 25 °C, with SMD18's radii for Br and I and at least 2 Å for each metal. Elements past Kr have def2's scalar-relativistic core potentials, and there is no other relativity, no spin–orbit coupling and no counterpoise correction. The second continuum is C-PCM, with 1.2 times the van der Waals radii (1.32 Å for H, and at least 2.4 Å for metals) and no surface tensions. The values in a vacuum are on the same structures. There most ions with two or more negative charges don't bind their last electrons, which only the basis holds in. CCSD(T) is a composite estimate of its basis limit in a vacuum, with ωB97M-V's solvation energy added: Hartree–Fock in quadruple zeta, MP2's correlation extrapolated from triple and quadruple zeta (both by PySCF), and Psi4's DLPNO-CCSD(T) less its local MP2 in triple zeta, with its normal cut-offs, but for a tight one on pairs and looser ones on triples. The bases are jun-cc-pV(n+d)Z for H, B to F and Al to Cl, cc-pwCVnZ for the d block, and aug-cc-pwCVnZ less its highest diffuse shell for the heavier p block, with core potentials from Cu on. The d block's outer cores and the heavier p block's d shells are correlated, and other cores are frozen. On 14 small reactions of ours, the local approximation was 0.014 eV (0.6% of their mean size) from canonical CCSD(T) on average, and at most 0.04 eV (3%), and bound every complex a little too weakly. The local approximation can err more for a metal's oxo ions than for other species. On seven such reactions it was within 0.04 eV of canonical CCSD(T) for four, and off by 1.0, 2.2 and 2.3 powers of ten for the rest, the last being for HMnO₄'s pKa with no outer waters, which it puts at −2.0 against the canonical −4.3 (about 50% off).", "water": "With outer waters, a water molecule's chemical potential is the step from (H₂O)₁₂ to (H₂O)₁₃, by the means of about 16 searches of each. Without them, it's that of one molecule in the continuum, at 55.34 mol/L.", "properties": "Charges, spins and Wiberg's bond orders are of ωB97M-V's orbitals in SMD, in intrinsic atomic orbitals that are built on the free atoms' Hartree–Fock orbitals. The frontier levels are that calculation's too, where the lowest empty one is often a diffuse state, and the dipole is about the centre of mass.", "tests": "Of 464 species that were searched again with twice the starts, 13 came out over 14 kJ/mol lower with outer waters, which is 2.5 powers of ten in a constant, and 13 as much higher. The largest fall was 25 kJ/mol. Of 925 searches of outer waters on ions that had several, 1 ended over 25 kJ/mol above their middle one, or the lower of two. Such a stray is left out, but wouldn't be noticed in a complex with a ligand, which nearly always has only one. In 189 reactions with no outer waters, ωB97M-V/def2-QZVPPD was 2.9 kJ/mol from the main method on average (4.2% of their free energies' mean size). In 189 reactions with no outer waters, ωB97M-V by Psi4 was 0.9 kJ/mol from the main method on average (1.3% of their free energies' mean size).", "runs": "The runs below include those on rival forms, whose warnings needn't apply to the forms that are used."}, "doubts": ["Some of these results are doubtful; see the notes after them."], "results": [{"model": "with 12 outer waters", "equation": "[MoO₂F₂(H₂O)₂] + HF ⇌ [MoOF₃(OH)(H₂O)] + H₂O", "known_error": "We found too few measured constants of this sort to check it. As a rough guide, this is the check of our binding constants. Against 553 binding constants that were measured, or follow from measured constants, ωB97M-V's values with 12 outer waters were 2.5 powers of ten off on average (50% of their mean size), with a mean error of +1.8.", "scatter": "Independent searches of one solute's outer waters scatter by about 6 kJ/mol, which here is a standard deviation of about 1.5 in the value.", "log₁₀ K of exchange": {"ωB97M-V": -8.0, "PBE0-D3(BJ)": -7.6, "r²SCAN-D4": -7.8}}, {"model": "with no outer waters", "equation": "[MoO₂F₂(H₂O)₂] + HF ⇌ [MoOF₃(OH)(H₂O)] + H₂O", "known_error": "We found too few measured constants of this sort to check it. As a rough guide, this is the check of our binding constants. Against 553 binding constants that were measured, or follow from measured constants, ωB97M-V's values with no outer waters were 9.3 powers of ten off on average (185% of their mean size), with a mean error of +9.3.", "log₁₀ K of exchange": {"ωB97M-V": -3.0, "PBE0-D3(BJ)": -2.8, "r²SCAN-D4": -0.9, "LC-ωPBE-D3(BJ)": -2.4}, "in_another_continuum": {"ωB97M-V in C-PCM": -3.2}}], "free_energy's_parts_kJ_per_mol": {"ωB97M-V energy in a vacuum": -12.3, "ωB97M-V SMD solvation": 22.1, "B3LYP-D4 nuclear motion, with spin and symmetry": 7.2, "total with no outer waters": 17.0, "ωB97M-V change to the model with outer waters": 28.8, "total with 12 outer waters": 45.8}, "species": [{"species": "[MoO₂F₂(H₂O)₂]", "spin": "singlet", "coordination_number": 6, "shape": "distorted octahedral", "opposite_each_other": ["H₂O and O", "H₂O and O"], "bonds_to_the_centre": [{"donor": "F", "B3LYP-D4_lengths_Å": [1.904, 1.906], "ωB97M-V_bond_orders": [0.6, 0.59]}, {"donor": "O", "B3LYP-D4_lengths_Å": [1.692, 1.693], "ωB97M-V_bond_orders": [1.79, 1.79]}, {"donor": "H₂O", "B3LYP-D4_lengths_Å": [2.322, 2.357], "ωB97M-V_bond_orders": [0.2, 0.18]}], "ωB97M-V_charges_e": {"Mo": 1.98, "F, on average": -0.55, "O, on average": -0.57, "H₂O, on average": 0.13}, "most_positive_proton": {"on": "O", "ωB97M-V_charge_e": 0.439, "B3LYP-D4_bond_length_Å": 0.972}, "ωB97M-V_levels_eV": {"highest filled": -11.383, "lowest empty": -0.14}, "ωB97M-V_dipole_D": 11.1, "ωB97M-V_SMD_solvation_energy_kJ_per_mol": -124.9, "CCSD_T1_diagnostic": 0.0226, "B3LYP-D4_zero_point_energy_kJ_per_mol": 156.8, "symmetry_number": 2, "searched": {"relaxations by the learned potential": 264, "constitutions ranked by DFT": 16, "forms that DFT began to relax": 6}, "other_forms": [{"form": "[MoO₂F₂(H₂O)]", "spin": "singlet", "shape": "trigonal bipyramidal", "donors": {"F": 2, "O": 2, "H₂O": 1}, "free_energy_above_it_with_no_outer_waters_kJ_per_mol": {"ωB97M-V": 14.9, "PBE0-D3(BJ)": 10.2, "r²SCAN-D4": 17.0, "LC-ωPBE-D3(BJ)": 11.3}}], "its_clusters_with_outer_waters": [{"hydrogen_bonds_given_to_the_outer_waters": 4, "hydrogen_bonds_taken_from_them": 4, "ωB97M-V_charge_on_them_e": 0.18, "B3LYP-D4_bonds_to_the_centre_Å": {"F": [1.901, 1.905], "O": [1.701, 1.702], "H₂O": [2.287, 2.291]}, "ωB97M-V_chemical_potential_less_that_with_no_outer_waters_kJ_per_mol": -0.4}]}, {"species": "HF", "spin": "singlet", "most_positive_proton": {"on": "F", "ωB97M-V_charge_e": 0.511, "B3LYP-D4_bond_length_Å": 0.936}, "ωB97M-V_most_negative_donor's_charge_e": -0.51, "ωB97M-V_levels_eV": {"highest filled": -14.327, "lowest empty": 2.126}, "ωB97M-V_dipole_D": 2.17, "ωB97M-V_SMD_solvation_energy_kJ_per_mol": -17.9, "CCSD_T1_diagnostic": 0.01, "B3LYP-D4_zero_point_energy_kJ_per_mol": 23.4, "symmetry_number": 1, "searched": {"relaxations by the learned potential": 88, "constitutions ranked by DFT": 1, "forms that DFT began to relax": 1}, "its_clusters_with_outer_waters": [{"hydrogen_bonds_given_to_the_outer_waters": 1, "hydrogen_bonds_taken_from_them": 2, "ωB97M-V_charge_on_them_e": 0.17, "ωB97M-V_chemical_potential_less_that_with_no_outer_waters_kJ_per_mol": -12.1}, {"hydrogen_bonds_given_to_the_outer_waters": 1, "hydrogen_bonds_taken_from_them": 1, "ωB97M-V_charge_on_them_e": 0.16, "ωB97M-V_chemical_potential_less_that_with_no_outer_waters_kJ_per_mol": -9.1}, {"hydrogen_bonds_given_to_the_outer_waters": 1, "hydrogen_bonds_taken_from_them": 2, "ωB97M-V_charge_on_them_e": 0.17, "ωB97M-V_chemical_potential_less_that_with_no_outer_waters_kJ_per_mol": -8.6}]}, {"species": "[MoOF₃(OH)(H₂O)]", "spin": "singlet", "coordination_number": 6, "shape": "distorted octahedral", "opposite_each_other": ["F and F", "F and OH", "H₂O and O"], "bonds_to_the_centre": [{"donor": "F", "B3LYP-D4_lengths_Å": [1.889, 1.889, 1.902], "ωB97M-V_bond_orders": [0.65, 0.65, 0.62]}, {"donor": "O", "B3LYP-D4_lengths_Å": [1.664], "ωB97M-V_bond_orders": [1.96]}, {"donor": "OH", "B3LYP-D4_lengths_Å": [1.853], "ωB97M-V_bond_orders": [1.02]}, {"donor": "H₂O", "B3LYP-D4_lengths_Å": [2.375], "ωB97M-V_bond_orders": [0.17]}], "ωB97M-V_charges_e": {"Mo": 2.11, "F, on average": -0.52, "O": -0.43, "H₂O": 0.12, "OH": -0.24}, "most_positive_proton": {"on": "O", "ωB97M-V_charge_e": 0.44, "B3LYP-D4_bond_length_Å": 0.976}, "ωB97M-V_levels_eV": {"highest filled": -12.228, "lowest empty": -1.544}, "ωB97M-V_dipole_D": 8.76, "ωB97M-V_SMD_solvation_energy_kJ_per_mol": -90.0, "CCSD_T1_diagnostic": 0.023, "B3LYP-D4_zero_point_energy_kJ_per_mol": 124.8, "symmetry_number": 1, "searched": {"relaxations by the learned potential": 352, "constitutions ranked by DFT": 13, "forms that DFT began to relax": 10}, "B3LYP-D4_harmonic_wavenumbers_cm⁻¹": "51i 132 153 171 202 236 246 277 278 306 307 370 506 535 582 608 612 639 746 1038 1587 3714 3747 3819", "B3LYP-D4_atoms_Å": "Mo 0.000 0.000 0.000; F 0.984 -1.507 -0.613; F -0.221 0.354 -1.843; F 0.943 -0.289 1.611; O -1.460 -0.713 0.360; O 2.109 0.962 -0.519; O -0.409 1.748 0.460; H 0.217 2.493 0.380; H 2.614 1.336 0.222; H 2.135 1.636 -1.218", "its_clusters_with_outer_waters": [{"hydrogen_bonds_given_to_the_outer_waters": 3, "hydrogen_bonds_taken_from_them": 2, "ωB97M-V_charge_on_them_e": 0.27, "B3LYP-D4_bonds_to_the_centre_Å": {"F": [1.893, 1.898, 1.921], "O": [1.674], "OH": [1.825], "H₂O": [2.314]}, "ωB97M-V_chemical_potential_less_that_with_no_outer_waters_kJ_per_mol": 9.4}], "the_first_cluster's_B3LYP-D4_atoms_Å": "Mo 0.000 0.000 0.000; F 1.525 -0.416 -1.092; F -0.948 0.057 -1.638; F 1.333 0.423 1.282; O -0.403 -1.555 0.473; O 0.575 2.105 -0.769; O -1.247 0.941 0.943; H -1.307 1.948 1.256; H 0.908 2.715 -0.059; H -0.207 2.574 -1.164; O -1.928 -4.078 3.077; H -2.619 -3.515 2.641; H -2.401 -4.819 3.484; O -3.687 -2.291 2.011; H -3.286 -1.495 2.438; H -3.534 -2.166 1.062; O -0.632 -1.968 4.400; H 0.253 -2.016 3.970; H -1.089 -2.773 4.070; O -3.610 1.741 -0.635; H -4.229 2.216 -0.061; H -3.037 1.244 -0.023; O -2.289 2.370 4.243; H -3.175 2.652 4.517; H -2.380 1.413 4.002; O 0.463 -4.448 1.745; H 0.797 -5.334 1.949; H -0.418 -4.397 2.189; O -2.348 -0.198 3.253; H -1.928 0.124 2.430; H -1.666 -0.782 3.682; O -1.649 3.229 -1.827; H -2.416 2.776 -1.392; H -1.793 4.180 -1.707; O -1.422 3.244 1.886; H -2.080 3.798 1.436; H -1.794 3.030 2.792; O 1.248 3.744 1.284; H 0.327 3.732 1.626; H 1.417 4.666 1.039; O 1.760 -2.382 3.022; H 1.385 -3.164 2.545; H 2.454 -2.745 3.592; O -1.249 2.245 -4.400; H -1.555 2.909 -5.036; H -1.421 2.645 -3.518"}], "notes_on_the_results": {"doubts": ["[MoOF₃(OH)(H₂O)]: Other clusters with outer waters were dropped as DFT relaxed them (in 2 attempts, a hydroxide or hydronium ion split off), so any that lasted may be untypical."]}, "run_times": ["a search by a learned potential (OrbMol-v2, with a cheap continuum), with single points by B3LYP-D4 in C-PCM water in PySCF, 4 runs (2 to 14 atoms): 18 to 111 s each on 8 vCPUs (AMD EPYC, Intel Xeon).", "relaxation of the likeliest forms by B3LYP-D4 in C-PCM water, in PySCF, 2 runs (11 atoms): 111 to 128 s each on 8 vCPUs (AMD EPYC).", "a search by a learned potential (OrbMol-v2, with a cheap continuum), with single points and forces by B3LYP-D4 in C-PCM water in PySCF, 2 runs (13 to 14 atoms): 150 to 193 s each on 8 vCPUs (AMD EPYC).", "relaxation of the likeliest forms by B3LYP-D4 in C-PCM water, in PySCF, 4 runs (2 to 10 atoms): 16 to 204 s each on 4 vCPUs (AMD EPYC, Intel Xeon).", "vibrations by B3LYP-D4 in C-PCM water, in PySCF, 6 runs (2 to 11 atoms): 5 to 330 s each on 4 vCPUs (AMD EPYC, Intel Xeon).", "def2-TZVPD single points in PySCF, in four functionals in SMD water, and in ωB97M-V also in C-PCM and a vacuum, 11 runs (2 to 11 atoms): 9 to 329 s each on 4 vCPUs (AMD EPYC, Intel Xeon).", "a search for forms with more bound waters by a learned potential (OrbMol-v2, with a cheap continuum), with single points by B3LYP-D4 in C-PCM water in PySCF, 2 runs (13 to 14 atoms): 30 to 38 s each on 8 vCPUs (AMD EPYC).", "a search of outer waters by a learned potential (OrbMol-v2, with a cheap continuum), 5 runs (38 to 47 atoms): 374 to 893 s each on 32 vCPUs (AMD EPYC, Intel Xeon).", "relaxation with outer waters by B3LYP-D4 in C-PCM water, in PySCF, 7 runs (38 to 47 atoms): 313 to 1,548 s each on 16 vCPUs (AMD EPYC, Intel Xeon).", "a search of outer waters by a learned potential (OrbMol-v2, with a cheap continuum), with a closed-shell stand-in for the centre, 2 runs (46 to 47 atoms): 962 to 1,062 s each on 32 vCPUs (AMD EPYC, Intel Xeon).", "vibrations with outer waters by B3LYP-D4 in C-PCM water, in PySCF, 7 runs (38 to 47 atoms): 856 to 1,624 s each on 32 vCPUs (AMD EPYC, Intel Xeon).", "def2-TZVPD single points in PySCF, in three functionals in SMD water, 2 runs (46 to 47 atoms): 947 to 1,142 s each on 16 vCPUs (AMD EPYC).", "def2-TZVPD single points in PySCF, in three functionals in SMD water, 3 runs (38 atoms): 551 to 857 s each on 8 vCPUs (AMD EPYC, Intel Xeon)."]}